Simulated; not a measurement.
{"formula": "InNb3S6", "space_group": "P6_3/mcm", "property": "optical response and colour of a metal", "method": {"name": "r²SCAN", "program": "dft", "known_error": "In our tests on 21 metals, its reflectance near 633 nm missed the measured one by 4 percentage points in the median, but by 19 to 28 in copper, TiN and AuAl₂, and in an earlier test by 38 in VN."}, "notes": ["The spectrum is that of independent particles, without local fields or spin–orbit coupling. The free electrons' damping isn't calculated, but taken as 0.1 eV. The transitions between bands are smeared by 0.1 eV, and their lifetimes, which would smooth peaks and dips, are left out.", "A reflectance is a flat surface's at normal incidence, and the colour is that of its mirror reflection in daylight. They and ε are means over polarisations. The film is free-standing and has that mean ε, and the sunlight is AM1.5G. The sphere is far smaller than the wavelength, and a value for a range is a mean over photon energy. The dip is the lowest clear local minimum from 390 to 750 nm, and its place is only rough.", "The lowest plasmon is taken as the first energy at which ε₁ rises through zero with an ε₂ under 2, or under 5 if that zero is sharp. The strongest peak of energy loss can lie far higher. Over 8 eV ε₁ often grazes zero, so the plasmon can be many eV wide, and another zero could have counted. Its energy hasn't been tested against measurement."], "values": {"unscreened_plasma_energy_of_free_electrons_eV": 2.25, "least_unscreened_plasma_energy_over_polarisations_eV": 2.19, "polarisation_of_plasmon_and_onset": "none, as they are those of the mean ε", "lowest_plasmon_eV": 20.14, "interband_onset_eV": null, "reflectance_percent": {"450 nm": 40, "550 nm": 38, "633 nm": 34, "650 nm": 33}, "permittivity_at_633_nm": {"ε1": 15, "ε2": 5.1}, "dip_in_reflectance": {"wavelength_nm": 720, "reflectance_percent": 27}, "interband_ε2": {"0.5 eV": 6.7, "0.75 eV": 11, "1 eV": 6.9, "1.25 eV": 5.3, "1.5 eV": 2.2, "2 eV": 6.0, "3 eV": 11, "5 eV": 12}, "colour_CIELAB": {"L*": 68, "a*": -3, "b*": -3, "C*": 4}, "sunlight_absorbed_by_an_opaque_piece_percent": 65, "daylight_through_a_10_nm_film_percent": 36, "width_of_hyperbolic_range_eV": 0.0, "absorption_of_a_small_sphere_in_water_um2_per_um3": {"400 to 700 nm": 8.2, "700 to 1350 nm": 5.6}, "mean_interband_ε2_from_800_to_2500_nm": 7.0}, "structure": {"cell": {"a": 5.824, "c": 13.608}, "sites": [["In", "2b", 0, 0, 0], ["Nb", "2a", 0, 0, 0.25], ["Nb", "4c", "1/3", "2/3", 0.25], ["S", "12k", 0.3343, 0, 0.1354]], "relaxed_in": "r²SCAN", "starting_structure": "a guess, made by putting other elements into another crystal's structure, and relaxing or resizing it with learned potentials"}, "ground_state": {"method": "r²SCAN", "program": "dft", "energy_above_hull_meV_per_atom": 10, "magnetic_order": "none"}, "notes_on_the_results": {"notes": ["The free electrons' plasma energy is 2.25 eV (2.2 across c and 2.4 along c). The mean ε₁ first rises through zero at 0.50 eV, but with an ε₂ of 11 that is too damped to count as a plasmon. The lowest zero that is sharp, or has little loss, is the plasmon at 20.14 eV.", "Up to 8 eV, the mean ε₂ of the transitions between bands has local peaks of 12 at 0.7 eV, 13 at 2.6 eV, 13 at 4.8 eV and 12 at 6.0 eV. It is already over 1 at 0.3 eV, the lowest energy that is looked at, so no onset is given. A clear window, in which it stays under 1 just above the plasmon, is looked for only where the plasmon lies under 5 eV.", "At 633 nm, by axis, ε is 20 + 7.4i across c and 5.9 + 0.72i along c. Depending on the polarisation, it reflects 42% across c and 18% along c, a contrast of 24 points.", "Between 0.5 and 5 eV, a small sphere of it in water absorbs with its most prominent peak at 3.76 eV, where its cross-section for each volume is 34 μm² per μm³ and ε is 0.26 + 6.3i for the polarisation that absorbs most. The sphere's plasmon needs ε₁ near −3.5 and a small ε₂.", "From 5.84 eV to 6.17 eV, ε₁ is negative for one polarisation and positive for another, and that is the widest of several such stretches. But to count as hyperbolic it has to be larger in size than ε₂ in both, and no such range is 0.05 eV wide. Within that stretch it comes nearest at 6.00 eV, where ε is −0.94 + 8.7i across c and 4.2 + 18i along c."]}, "run_times": {"this_property": ["r²SCAN single point with independent-particle optics (20 atoms, 256 k-points, 234 bands, k·p interpolation between the k-points): 61 s on 16 vCPUs (AMD EPYC)."]}}